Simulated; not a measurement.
{"series": "abstraction by a radical, as the face changes (reaction: H(g) + SiH₂Cl* → SiH₂* + HCl(g); crystal: 4H-SiC; cover of the other sites: H; other atom's group: H)", "what_changes": "the face", "about": "These values are gathered from the members' own records, and the series may have further members that aren't given here. A pair of members is compared in the methods that have both. The methods disagree on it if two put it in opposite orders, each by more than any stated margin, and it's otherwise too close to tell if one is within that margin. Signs are counted likewise. A percentage is null where the mean size is within the margin. Agreement between methods doesn't show that they're right.", "quantities": [{"quantity": "the barrier from the lowest earlier minimum on the surface to the saddle, in eV"}, {"quantity": "the largest rise on the whole way from the reactants to the products, any desorption included, in eV"}, {"quantity": "the saddle's energy from the gas, in eV"}, {"quantity": "the adsorption energy, in eV", "methods_and_checks": [{"for": ["(000-1) with bilayer steps, at a surface Si atom at a step's edge", "(0001) with bilayer steps, at a surface C atom at a step's edge", "(0001), at a surface Si atom"], "about": "Plane-wave PAW DFT on slabs in the DFT code, with no zero-point terms. A learned potential proposed the structures, r²SCAN+rVV10 converged them, and any other method is a single point on those. This sort of step missed our check against measurements. Against 3 measured activation energies for an H atom to take hydrogen from silicon or diamond, with zero-point terms added and the lowest of our mechanisms for each, r²SCAN+rVV10 was off by 0.15 eV on average (131% of their mean size), and too low in each. Most of that error is diamond's, as silicon has almost no barrier. RPBE has no dispersion term, so can put a state that dispersion binds, as it does a large adsorbed molecule, far too high. The methods' agreement is therefore also counted without it. A value “on a cluster” is a hybrid's on the slab, corrected to the named method on a cluster that is cut from it, and so isn't independent of that hybrid's."}, {"for": ["(11-20), at a surface Si atom"], "about": "Plane-wave PAW DFT on slabs in the DFT code, with no zero-point terms. A learned potential proposed the structures, r²SCAN+rVV10 converged them, and any other method is a single point on those. This sort of step missed our check against measurements. Against 3 measured activation energies for an H atom to take hydrogen from silicon or diamond, with zero-point terms added and the lowest of our mechanisms for each, r²SCAN+rVV10 was off by 0.15 eV on average (131% of their mean size), and too low in each. Most of that error is diamond's, as silicon has almost no barrier. RPBE has no dispersion term, so can put a state that dispersion binds, as it does a large adsorbed molecule, far too high. The methods' agreement is therefore also counted without it."}], "members": [{"member": "(000-1) with bilayer steps, at a surface Si atom at a step's edge", "r²SCAN+rVV10": -0.02, "CCSD(T) on a cluster": 0.0, "HSE06-D3(BJ)": 0.0, "rev-vdW-DF2": -0.03, "RPBE": 0.02, "ωB97M-V on a cluster": 0.03}, {"member": "(0001) with bilayer steps, at a surface C atom at a step's edge", "note": "Its radical was aimed by rule.", "r²SCAN+rVV10": -0.08, "CCSD(T) on a cluster": -0.02, "HSE06-D3(BJ)": -0.04, "rev-vdW-DF2": -0.07, "RPBE": 0.07, "ωB97M-V": 0.03}, {"member": "(0001), at a surface Si atom", "r²SCAN+rVV10": -0.02, "CCSD(T) on a cluster": 0.0, "HSE06-D3(BJ)": 0.0, "rev-vdW-DF2": -0.03, "RPBE": 0.03, "ωB97M-V": 0.03}, {"member": "(11-20), at a surface Si atom", "r²SCAN+rVV10": -0.03, "HSE06-D3(BJ)": -0.01, "rev-vdW-DF2": -0.03, "RPBE": 0.02, "ωB97M-V": 0.02}], "agreement": {"margin": 0.03, "all methods but CCSD(T) on a cluster and RPBE and ωB97M-V on a cluster": {"on_each_member's_sign": {"agree": 0, "disagree": 0, "too_close_to_tell": 4}, "on_each_pair's_order": {"agree": 1, "disagree": 0, "too_close_to_tell": 5}}, "all methods": {"on_each_member's_sign": {"agree": 0, "disagree": 1, "too_close_to_tell": 3}, "on_each_pair's_order": {"agree": 0, "disagree": 3, "too_close_to_tell": 3}}, "HSE06-D3(BJ) against r²SCAN+rVV10": {"on_each_member's_sign": {"agree": 1, "disagree": 0, "too_close_to_tell": 3}, "on_each_pair's_order": {"agree": 2, "disagree": 0, "too_close_to_tell": 4}, "mean_difference": 0.025, "mean_absolute_difference_as_percent_of_the_mean_size": 66.7, "mean_absolute_difference_in_changes_between_members_as_percent_of_their_mean_size": 31.6}, "rev-vdW-DF2 against r²SCAN+rVV10": {"on_each_member's_sign": {"agree": 1, "disagree": 0, "too_close_to_tell": 3}, "on_each_pair's_order": {"agree": 3, "disagree": 0, "too_close_to_tell": 3}, "mean_difference": -0.0025, "mean_absolute_difference_as_percent_of_the_mean_size": 20.0, "mean_absolute_difference_in_changes_between_members_as_percent_of_their_mean_size": 36.8}, "ωB97M-V against r²SCAN+rVV10": {"on_each_member's_sign": {"agree": 0, "disagree": 0, "too_close_to_tell": 3}, "on_each_pair's_order": {"agree": 0, "disagree": 0, "too_close_to_tell": 3}, "mean_difference": 0.07, "mean_absolute_difference_as_percent_of_the_mean_size": 161.5, "mean_absolute_difference_in_changes_between_members_as_percent_of_their_mean_size": 100.0}, "RPBE against r²SCAN+rVV10": {"on_each_member's_sign": {"agree": 0, "disagree": 1, "too_close_to_tell": 3}, "on_each_pair's_order": {"agree": 0, "disagree": 3, "too_close_to_tell": 3}, "mean_difference": 0.0725, "mean_absolute_difference_as_percent_of_the_mean_size": 193.3, "mean_absolute_difference_in_changes_between_members_as_percent_of_their_mean_size": 173.7}, "CCSD(T) on a cluster against r²SCAN+rVV10": {"on_each_member's_sign": {"agree": 0, "disagree": 0, "too_close_to_tell": 3}, "on_each_pair's_order": {"agree": 0, "disagree": 0, "too_close_to_tell": 3}, "mean_difference": 0.0333, "mean_absolute_difference_as_percent_of_the_mean_size": 83.3, "mean_absolute_difference_in_changes_between_members_as_percent_of_their_mean_size": 66.7}}}, {"quantity": "the reaction energy, in eV", "methods_and_checks": [{"for": ["(000-1) with bilayer steps, at a surface Si atom at a step's edge", "(0001) with bilayer steps, at a surface C atom at a step's edge", "(0001), at a surface Si atom"], "about": "Plane-wave PAW DFT on slabs in the DFT code, with no zero-point terms. A learned potential proposed the structures, r²SCAN+rVV10 converged them, and any other method is a single point on those. This sort of step missed our check against measurements. Against 3 measured activation energies for an H atom to take hydrogen from silicon or diamond, with zero-point terms added and the lowest of our mechanisms for each, r²SCAN+rVV10 was off by 0.15 eV on average (131% of their mean size), and too low in each. Most of that error is diamond's, as silicon has almost no barrier. RPBE has no dispersion term, so can put a state that dispersion binds, as it does a large adsorbed molecule, far too high. The methods' agreement is therefore also counted without it. A value “on a cluster” is a hybrid's on the slab, corrected to the named method on a cluster that is cut from it, and so isn't independent of that hybrid's."}, {"for": ["(11-20), at a surface Si atom"], "about": "Plane-wave PAW DFT on slabs in the DFT code, with no zero-point terms. A learned potential proposed the structures, r²SCAN+rVV10 converged them, and any other method is a single point on those. This sort of step missed our check against measurements. Against 3 measured activation energies for an H atom to take hydrogen from silicon or diamond, with zero-point terms added and the lowest of our mechanisms for each, r²SCAN+rVV10 was off by 0.15 eV on average (131% of their mean size), and too low in each. Most of that error is diamond's, as silicon has almost no barrier. RPBE has no dispersion term, so can put a state that dispersion binds, as it does a large adsorbed molecule, far too high. The methods' agreement is therefore also counted without it."}], "members": [{"member": "(000-1) with bilayer steps, at a surface Si atom at a step's edge", "r²SCAN+rVV10": 0.06, "CCSD(T) on a cluster": 0.1, "HSE06-D3(BJ)": 0.11, "rev-vdW-DF2": -0.04, "RPBE": -0.18, "ωB97M-V on a cluster": 0.18}, {"member": "(0001) with bilayer steps, at a surface C atom at a step's edge", "note": "Its radical was aimed by rule.", "r²SCAN+rVV10": -0.19, "HSE06-D3(BJ)": -0.09, "rev-vdW-DF2": -0.33, "RPBE": -0.5, "ωB97M-V": 0.0}, {"member": "(0001), at a surface Si atom", "r²SCAN+rVV10": -0.21, "CCSD(T) on a cluster": -0.15, "HSE06-D3(BJ)": -0.14, "rev-vdW-DF2": -0.31, "RPBE": -0.46, "ωB97M-V": -0.08}, {"member": "(11-20), at a surface Si atom", "r²SCAN+rVV10": 0.01, "HSE06-D3(BJ)": 0.07, "rev-vdW-DF2": -0.1, "RPBE": -0.27, "ωB97M-V": 0.17}], "agreement": {"margin": 0.03, "all methods but CCSD(T) on a cluster and RPBE and ωB97M-V on a cluster": {"on_each_member's_sign": {"agree": 1, "disagree": 2, "too_close_to_tell": 1}, "on_each_pair's_order": {"agree": 5, "disagree": 0, "too_close_to_tell": 1}}, "all methods": {"on_each_member's_sign": {"agree": 1, "disagree": 2, "too_close_to_tell": 1}, "on_each_pair's_order": {"agree": 5, "disagree": 1}}, "HSE06-D3(BJ) against r²SCAN+rVV10": {"on_each_member's_sign": {"agree": 3, "disagree": 0, "too_close_to_tell": 1}, "on_each_pair's_order": {"agree": 5, "disagree": 0, "too_close_to_tell": 1}, "mean_difference": 0.07, "mean_absolute_difference_as_percent_of_the_mean_size": 59.6, "mean_absolute_difference_in_changes_between_members_as_percent_of_their_mean_size": 15.8}, "rev-vdW-DF2 against r²SCAN+rVV10": {"on_each_member's_sign": {"agree": 2, "disagree": 1, "too_close_to_tell": 1}, "on_each_pair's_order": {"agree": 5, "disagree": 0, "too_close_to_tell": 1}, "mean_difference": -0.113, "mean_absolute_difference_as_percent_of_the_mean_size": 95.7, "mean_absolute_difference_in_changes_between_members_as_percent_of_their_mean_size": 12.9}, "ωB97M-V against r²SCAN+rVV10": {"on_each_member's_sign": {"agree": 1, "disagree": 0, "too_close_to_tell": 2}, "on_each_pair's_order": {"agree": 2, "disagree": 0, "too_close_to_tell": 1}, "mean_difference": 0.16, "mean_absolute_difference_as_percent_of_the_mean_size": 117.1, "mean_absolute_difference_in_changes_between_members_as_percent_of_their_mean_size": 27.3}, "RPBE against r²SCAN+rVV10": {"on_each_member's_sign": {"agree": 2, "disagree": 1, "too_close_to_tell": 1}, "on_each_pair's_order": {"agree": 5, "disagree": 0, "too_close_to_tell": 1}, "mean_difference": -0.27, "mean_absolute_difference_as_percent_of_the_mean_size": 229.8, "mean_absolute_difference_in_changes_between_members_as_percent_of_their_mean_size": 23.8}, "CCSD(T) on a cluster against r²SCAN+rVV10": {"on_each_member's_sign": {"agree": 2, "disagree": 0}, "on_each_pair's_order": {"agree": 1, "disagree": 0}, "mean_difference": 0.05, "mean_absolute_difference_as_percent_of_the_mean_size": 37.0, "mean_absolute_difference_in_changes_between_members_as_percent_of_their_mean_size": 7.4}}}]}